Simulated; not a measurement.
{"step": "SiHCl3* → SiHCl2* + Cl*", "covered_by": "(Cp)*, 7 in the cell, or 3.9 a nm²", "abbreviations": {"Cp": "cyclopentadienyl, C5H5"}, "face": "C54-TiSi₂(111)", "about": "Part of a network of reactions for the thermal atomic layer deposition of TiSi2 on itself. The slab was cut from the crystal at rev-vdW-DF2's lattice (a = 4.805, b = 8.267, c = 8.541 Å), and is 6.9 Å thick, with its lowest 42% of atoms held and Si outermost. In rev-vdW-DF2 it had the lowest surface energy of 26 endings of 9 low-index faces that aren't polar, each in its smallest cell, at chemical potentials midway between those of the film's equilibria with its two neighbouring solids. In rev-vdW-DF2's tests of this slab with Cl, CO and an adatom, a finer k-mesh than the energies' moved an energy of adsorption by up to 0.01 eV (1.1%), a wider cell (where the site was the same) by 0.006 eV (0.5%), and more held layers by 0.04 eV (3.5%), where the percentages are of those energies' mean size. The film is taken to be this form of the crystal, though it may grow in another, or be amorphous.", "method": "Plane-wave PAW DFT in our DFT code. rev-vdW-DF2 made the structures and vibrations, from starts that learned potentials proposed, and r²SCAN+rVV10, optB88-vdW and RPBE are single points on those structures. optB88-vdW is close kin to rev-vdW-DF2, so their agreement shows little. RPBE has no dispersion, so it binds large fragments too weakly, to the slab and to each other. A star marks what is adsorbed. Energies are electronic, with no zero-point energy unless they say so. PET-MAD ran with D3 dispersion. The slab is Ti32Si64, with its lowest 40 atoms held, in a cell of 1.82 nm² by 25 Å, with a dipole correction. Its k-mesh is 2×2 shifted for structures and 2×2 shifted for energies, which are extrapolated from a Gaussian smearing of 0.2 eV. Each energy had a search for lower electronic states. rev-vdW-DF2's also tested for a magnet, and the other methods have spin only where it found one. In a bond or a structure the slab's atoms are marked (s) and the layer's (l), and z is from the slab's highest atom under the layer alone. Atoms count as bonded within 1.22 times the sum of their covalent radii plus 0.1 Å, and hollows of different stacking aren't told apart. Wavenumbers are with the slab held still, so by the reduced mass the stretch of a bond to one of its atoms is too low, by up to about half where that atom is much the lighter. The layer is held still too, so the stretch of a heavy atom's bond to one of its light atoms can be several times too low. The layer's copies are spectators, and whatever the equation names is added to them. Every structure has that same count, which stay whole on the slab but are arranged anew, and its energy is taken against the layer alone, as its own search arranged it, which needn't be the lowest way. What is added can squeeze the spectators into the rest of a small cell, which can cost more than on a wide face at this coverage. Only a metal atom that is added, bare or in a complex, may bond to spectators, and not if one of its ligands is their like. Any other bond to one counts as another species, and so as another step. Whether such a layer would form, or last at a process's temperature, isn't tested here. Each reactant and product is at its lowest found, in a cell of its own with the whole layer. But SiHCl3* was sought by landing the free molecule, so a lower form may lie behind a barrier. A path may pass through such a form, and the values still count from the given one.", "the_layer_alone_in_rev-vdW-DF2": {"copies_by_their_bonds": {"C to 1 Si": 6, "C to 1 Si and 1 Ti; H to 1 Ti": 1}}, "search": "The learned potential PET-MAD began 18 scans and 40 guesses with the bonds half made, tried tops in 80 further arrangements of the spectators, and refined the lowest. DFT tried 1 of its lowest paths, and a lower one may exist. Moves between sites, of the spectators too, are taken to be faster than the step.", "known_errors": ["Against 15 barriers of small molecules on Ru, Rh, Ir and NiAl, derived from measurements (three are those of functionals that match molecular beams, one of them RPBE), the mean absolute error was 0.41 eV (46% of the mean size) in rev-vdW-DF2, 0.50 (55%) in r²SCAN+rVV10, 0.35 (39%) in optB88-vdW and 0.16 (18%) in RPBE. On average rev-vdW-DF2 put the 7 from the gas 0.56 eV (77%) too low, the 5 splittings on the surface 0.29 eV (31%) too low and the 3 recombinations 0.28 eV (22%) too high. In rev-vdW-DF2, 29 differences between them of over 0.2 eV (0.87 on average) were 58% off, and 86% had the right sign. So rev-vdW-DF2 missed our pass mark (0.2 eV and 25%, with differences under 50% off and 85% right in sign). RPBE met it. Trends between faces are barely tested. No measured case had a halogen, a precursor or a large ligand, or was on Mo or a silicide.", "That check is of clean faces. Among spectators only two values were checked, water's binding among O on Ru and CO's barrier to burning among O on Rh (with 0.44 of a layer, against the measured 0.5), and the mean absolute error was 0.18 eV (20% of the mean size) in rev-vdW-DF2, 0.33 (37%) in r²SCAN+rVV10, 0.18 (21%) in optB88-vdW and 0.27 (30%) in RPBE. These are too few for a pass.", "A lower arrangement may exist. A fragment that is no step's reactant has seldom had such a start.", "Of 161 random states and tops on covered faces, a search twice as long from another seed found one lower by over 0.1 eV for 29 (18%), by 1.12 eV at most, and only a higher one for 25. It found one for 1 of the 2 that had none.", "In 14 random cases with no spin in the narrower cells, VASP's r²SCAN+rVV10 gave the saddles' heights over their two ends within 0.008 eV of this program's on average (1.0% of their mean size), and 0.04 eV at worst."], "outcome": "The top is a saddle that was converged on DFT's forces, with a negative curvature along its mode. DFT relaxations from its two sides gave the structures before and after it. Those could stop at 0.05 eV/Å, so either may be a shelf and no true minimum.", "top_above_the_reactants_eV": {"covered": {"rev-vdW-DF2": 1.89, "r²SCAN+rVV10": 1.95, "optB88-vdW": 1.99, "RPBE": 3.14, "range": "1.25 eV, 56% of their mean size (0.10 eV without RPBE)"}, "clean": {"r²SCAN+rVV10": 0.72, "optB88-vdW": 0.71, "RPBE": 0.99}}, "top_above_the_free_molecule_eV": {"covered": {"rev-vdW-DF2": 1.51, "r²SCAN+rVV10": 1.55, "optB88-vdW": 1.45, "RPBE": 3.41, "range": "1.96 eV, 99% of their mean size (0.10 eV without RPBE)", "signs": "agree"}, "clean": {"r²SCAN+rVV10": 0.35, "RPBE": 1.21}}, "top_above_the_products_eV": {"covered": {"rev-vdW-DF2": 1.66, "r²SCAN+rVV10": 1.49, "optB88-vdW": 1.69, "RPBE": 1.75, "range": "0.26 eV, 16% of their mean size (0.20 eV without RPBE)"}, "clean": {"r²SCAN+rVV10": 1.15, "optB88-vdW": 1.12, "RPBE": 1.12}}, "reaction_energy_eV": {"covered": {"rev-vdW-DF2": 0.23, "r²SCAN+rVV10": 0.47, "optB88-vdW": 0.3, "RPBE": 1.39, "range": "1.16 eV, 194% of their mean size (0.24 eV without RPBE)", "signs": "agree"}, "clean": {"rev-vdW-DF2": -0.53, "r²SCAN+rVV10": -0.43, "optB88-vdW": -0.42, "RPBE": -0.12}}, "rise_of_the_top_from_the_clean_face_eV": {"r²SCAN+rVV10": 1.2, "optB88-vdW": 1.22, "RPBE": 2.2, "signs": "agree"}, "rates": {"about": "By transition-state theory, at kT/h over the highest in free energy of the top and the two sides, with no tunnelling, diffusion or count of equivalent paths. Where two fragments meet, a constant is per site, and is to be multiplied by both coverages. The adsorbate's atoms vibrate harmonically on a rigid slab, with imaginary modes and those under 50 cm⁻¹ raised to that, which understates the entropy of what is loosely bound. They leave out the layer's own vibrations and the entropy of its arrangements.", "°C": [200, 300, 400], "forward": {"rev-vdW-DF2_zero_point_change_to_the_top_eV": -0.04, "rev-vdW-DF2_prefactor_over_the_top_at_300_°C_per_s": "4.8e+11", "log10_rate_constant_per_s": {"rev-vdW-DF2": [-8.0, -4.6, -2.1], "r²SCAN+rVV10": [-8.7, -5.1, -2.6], "optB88-vdW": [-9.1, -5.4, -2.9], "RPBE": [-21.3, -15.5, -11.5], "range": [13.3, 10.9, 9.4], "range_without_RPBE": [1.1, 0.8, 0.8]}}, "backward": {"rev-vdW-DF2_zero_point_change_to_the_top_eV": -0.03, "rev-vdW-DF2_prefactor_over_the_top_at_300_°C_per_s": "1.7e+13", "log10_rate_constant_per_s": {"rev-vdW-DF2": [-4.2, -1.1, 1.0], "r²SCAN+rVV10": [-2.3, 0.4, 2.4], "optB88-vdW": [-4.5, -1.4, 0.8], "RPBE": [-5.2, -1.9, 0.4], "range": [2.9, 2.3, 2.0], "range_without_RPBE": [2.2, 1.8, 1.6]}}, "from_the_gas": {"about": "Of an ideal gas that is trapped at every collision, and then either leaves or takes this step, on 15 sites a nm². It assumes a free way to where the path begins, which may be a ready hole in the layer, so the real chance may be orders of magnitude lower.", "collisions_per_site_and_s_at_10_Pa": [6900.0, 6300.0, 5800.0], "log10_chance_per_collision_if_the_way_in_is_free": {"rev-vdW-DF2": [-20.6, -17.6, -15.5], "r²SCAN+rVV10": [-21.0, -17.9, -15.8], "optB88-vdW": [-19.9, -17.1, -15.0], "RPBE": [-40.8, -34.3, -29.7], "range": [20.9, 17.2, 14.7], "range_without_RPBE": [1.1, 0.8, 0.8]}}}, "in_rev-vdW-DF2": {"apart": {"SiHCl3*": "it lies clear of the slab", "Cl*": "Cl to 1 Si and 2 Ti", "SiHCl2*": "Si to 1 Si and 1 Ti"}, "along_the_path": {"before": {"eV_against_the_top_on_the_structures_mesh": -1.74, "parting_Si2–Cl4_Å": 2.05, "bonded": "it lies clear of the slab"}, "top": {"eV_against_the_top_on_the_structures_mesh": 0.0, "parting_Si2–Cl4_Å": 2.31, "bonded": "Cl to 1 Ti"}, "after": {"eV_against_the_top_on_the_structures_mesh": -0.63, "parting_Si2–Cl4_Å": 3.29, "bonded": "Si to 1 Si; Cl to 1 Si and 1 Ti"}}, "at_the_top": {"bonds_to_the_slab_Å": {"Cl4–Ti(s)": [2.92]}, "own_bonds_Å": {"Cl1–Si2": 2.09, "Si2–H3": 1.5, "Si2–Cl4": 2.31, "Si2–Cl5": 2.07}, "bader_charge_e": -0.37, "bader_charges_e": {"Cl1": -0.73, "Si2": 2.35, "H3": -0.59, "Cl4": -0.68, "Cl5": -0.73}, "work_function_eV": {"the_layer_alone": 4.3, "with_it": 4.45}, "wavenumbers_cm-1": "185i 55 63 82 94 115 157 179 191 210 434 518 671 720 2036", "to_the_nearest_spectators_Å": ["Cl4–H(l) 2.38", "H3–H(l) 2.48", "Cl4–H(l) 2.50"], "structure_Å": "Cl1 0.00 0.00 4.07; Si2 0.32 1.52 2.68; H3 -1.01 2.21 2.66; Cl4 2.04 0.52 1.51; Cl5 1.49 2.87 3.71; Ti(s) 2.19 1.67 -1.18; H(l) 3.40 2.37 2.13; H(l) -3.32 2.07 3.55; H(l) 0.92 -1.67 1.99"}}, "notes": ["Some of the clean face's values are from a cell of another width.", "In RPBE the reactant lies above the free molecule at this structure, so barriers and rates from that state mean little there."], "doubts": ["Some of these results are doubtful; see the notes after them."], "notes_on_the_results": {"doubts": ["SiHCl3* on the clean face has a pose 0.34 eV lower in rev-vdW-DF2 that counts as broken, though its Si–H distance is only 2.05 Å, so its energy depends on where a bond is taken to end.", "In rev-vdW-DF2 3 of 5 starts of SiHCl3* on the clean face didn't stay as they were. The lowest of those became SiCl3* + H*, 0.34 eV below the given state, which may be short-lived.", "Cl*, with the layer, moves an atom of the slab by about 1.1 Å, so it doesn't simply lie on the face as that was cut."]}, "run_times": ["a search for a fragment's layers with the learned potential PET-MAD (216 atoms): 9,488 s on 16 vCPUs (AMD EPYC).", "anneals by molecular dynamics, and relaxations with a learned potential, and not DFT (166 atoms): 108 s on one shared H100.", "relaxations with a learned potential, and not DFT (166 atoms): 3 s on one shared H100.", "rev-vdW-DF2 relaxation of a slab in our DFT code, 4 runs (166 atoms): 396 to 634 s each on 16 vCPUs (AMD EPYC).", "rev-vdW-DF2 single point on a slab in our DFT code, with a search for lower electronic states, 3 runs (166 to 171 atoms): 70 to 288 s each on 16 vCPUs (AMD EPYC).", "a search for a fragment's poses with the learned potential PET-MAD (101 atoms): 418 s on 16 vCPUs (AMD EPYC).", "a search for a step's saddles with the learned potential PET-MAD, 2 runs (101 to 171 atoms): 2,552 to 3,221 s each on 16 vCPUs (AMD EPYC, Intel Xeon).", "a search for a fragment's poses among spectators with the learned potential PET-MAD (171 atoms): 1,676 s on 16 vCPUs (Intel Xeon).", "rev-vdW-DF2 search for a saddle and its ends in our DFT code, with the learned potential PET-MAD choosing the steps (171 atoms): 610 s on 16 vCPUs (AMD EPYC).", "r²SCAN+rVV10 single point on a slab in our DFT code, with a search for lower electronic states, 2 runs (166 to 171 atoms): 147 to 192 s each on 16 vCPUs (AMD EPYC, Intel Xeon).", "optB88-vdW single point on a slab in our DFT code, with a search for lower electronic states, 2 runs (166 to 171 atoms): 44 to 150 s each on 16 vCPUs (AMD EPYC, Intel Xeon).", "RPBE single point on a slab in our DFT code, with a search for lower electronic states, 2 runs (166 to 171 atoms): 40 to 61 s each on 16 vCPUs (AMD EPYC, Intel Xeon).", "rev-vdW-DF2 force constants of an adsorbate by finite differences in our DFT code (171 atoms): 1,089 s on 16 vCPUs (AMD EPYC)."]}